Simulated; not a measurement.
{"formula": "SrGa2(SeO3)4", "space_group": "P-1", "property": "orbital make-up of the electronic states", "method": {"name": "r²SCAN, with Löwdin's projections of the states", "program": "our DFT code", "known_error": "In our tests on 61 crystals, our DFT code and VASP agreed within 0.05 eV on a centre and 1 point on a share nine times in ten, but another choice of orbitals often changes a share by 10 to 60% of itself, and typically moves a centre by 0.1 eV, or by 0.3 for an early metal's d and 0.7 for a metal's p."}, "notes": ["Our DFT code projects the states on free atoms' orbitals, made orthogonal by Löwdin's method, and our own script averages over energy, so counts and shares are approximate.", "A shell's centre is the mean energy of the middle 80% of its filled states, over all its element's atoms, and its marks are the means around their 10% and 90% points. Its count includes its share of the bonds, so a formally empty shell has one too.", "What a shell has below the lowest energy that is counted, as in the 2s bands of N, O and F, is left out, so its count can be short.", "Energies are from the valence-band top, and states are counted down to −12 eV, or −17 for Ga 4s. A shell may have gaps between its marks, so its centre is a mean and needn't be a level. Weight in a distant band can pull a mark far out, and the centre too.", "The shares of the highest filled and the lowest empty state are means over any states that are degenerate with them. Those within 0.3 eV can differ, since a flatter band nearby can outweigh that state.", "The rest of the states lies in shells that aren't named, such as most elements' outer s, or in no orbital, as between the atoms. Most metals' empty p shells aren't projected on, so their neighbours' counts and shares take in part of that weight.", "The empty d shell of Sr is projected on for the shares, and not for the counts.", "The d shell of Sr is wide enough to take in part of the neighbours' states, so its weight in the filled states can be too high.", "These states are calculated without spin–orbit coupling, which would split Se 4p.", "The remaining notes are on the crystal's structure and ground state.", "The gap in r²SCAN is typically 20 to 30% too narrow, by our tests."], "structure": {"cell": {"a": 5.148, "b": 6.886, "c": 14.879, "alpha": 85.79, "beta": 89.32, "gamma": 84.36}, "sites": [["Sr", "2i", 0.0725, 0.0067, 0.2507], ["Ga", "1a", 0, 0, 0], ["Ga", "1b", 0, 0, 0.5], ["Ga", "2i", 0.466, 0.4982, 0.249], ["Se", "2i", 0.0325, 0.5559, 0.6218], ["Se", "2i", 0.0372, 0.4445, 0.8797], ["Se", "2i", 0.4617, 0.1975, 0.5856], ["Se", "2i", 0.4849, 0.1961, 0.0834], ["O", "2i", 0.0015, 0.282, 0.9688], ["O", "2i", 0.0705, 0.7148, 0.5316], ["O", "2i", 0.121, 0.6516, 0.2061], ["O", "2i", 0.1927, 0.6519, 0.7073], ["O", "2i", 0.2027, 0.063, 0.6043], ["O", "2i", 0.2166, 0.9286, 0.8933], ["O", "2i", 0.2864, 0.3843, 0.3521], ["O", "2i", 0.2944, -0.0113, 0.4166], ["O", "2i", 0.2994, 1.0039, 0.081], ["O", "2i", 0.3606, 0.3929, 0.8561], ["O", "2i", 0.3972, 0.2542, 0.1907], ["O", "2i", 0.4958, 0.7514, 0.3051]], "relaxed_in": "r²SCAN", "starting_structure": "a calculated one from the Open Quantum Materials Database"}, "values": {"filled_shells": {"Ga 4s": {"electrons_per_atom": 0.5, "centre_eV": -6.74, "lower_mark_eV": -10.7, "upper_mark_eV": -2.9}, "Ga 4p": {"electrons_per_atom": 0.8, "centre_eV": -4.7, "lower_mark_eV": -8.4, "upper_mark_eV": -1.9}, "Se 4p": {"electrons_per_atom": 2.1, "centre_eV": -4.76, "lower_mark_eV": -6.7, "upper_mark_eV": -1.1}, "O 2p": {"electrons_per_atom": 4.9, "centre_eV": -2.63, "lower_mark_eV": -6.4, "upper_mark_eV": -0.7}}, "shares_within_0.3_eV_of_the_valence_band_top_percent": {"O 2p": 75, "Se 4p": 12, "Sr 4d": 1, "Ga 4p": 1, "the rest": 11}, "shares_within_0.3_eV_of_the_conduction_band_bottom_percent": {"Se 4p": 49, "O 2p": 25, "Sr 4d": 4, "Ga 4s": 3, "Ga 4p": 1, "the rest": 19}, "shares_of_the_highest_filled_state_percent": {"O 2p": 75, "Se 4p": 11, "Sr 4d": 1, "the rest": 13}, "shares_of_the_lowest_empty_state_percent": {"Se 4p": 50, "O 2p": 25, "Sr 4d": 4, "Ga 4s": 2, "Ga 4p": 1, "the rest": 19}}, "ground_state": {"method": "r²SCAN", "program": "our DFT code", "energy_above_hull_meV_per_atom": 0, "magnetic_order": "none"}, "run_times": {"this_property": ["Our DFT code, r²SCAN single point with density of states, 2 runs (38 atoms, 60 k-points, 352-point k-mesh for the density of states): 2.5 to 2.6 min each on 16 vCPUs (AMD EPYC).", "Of these, the runs added for the analysis of the shells (methods run: r²SCAN) used 41 vCPU-minutes.", "Of these, the runs added for the analysis of the band edges (methods run: r²SCAN) used 42 vCPU-minutes.", "A calculation may also rest on runs that weren't added for it."]}}